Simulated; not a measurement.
{"formula": "Bi3InO6", "space_group": "R-3", "property": "relaxed structure and formation energy", "method": {"name": "r²SCAN", "program": "dft", "known_error": "On oxides and halides in our tests, it missed measured formation enthalpies by 0.07 eV per atom and volumes by 1% on average. Its competing phases and elements may have used any of our builds. Put on one zero, their energies agreed within 0.13 meV per atom in nine of ten, but about one magnetic run in fifty ended in another state."}, "notes": ["A learned potential took the relaxation's first steps, and DFT finished it. No distortion of lower symmetry was looked for, except any that an order of spins or orbitals brings, so the crystal may be unstable against one.", "The values with spin–orbit coupling rest on a further run, with no atom moved. All the others leave it out. In our tests on four compounds of Pb, formation energies lay 0.12 eV per atom below measured enthalpies on average without the coupling, and 0.03 below with it.", "The hull is built from a list of measured and predicted phases of these elements, in the same method. Most of those were relaxed by a learned potential and then loosely by DFT, which in a few left the potential's cell as it was.", "Without spin–orbit coupling, which lowers free atoms of Tl, Pb, Bi and Po, the cohesive energy is too high.", "A label such as In1 counts that element's sites, in the structure's order.", "The formation energy is relative to rhombohedral Bi, tetragonal In and O₂ molecules.", "Our list of phases has no other structure of this formula, so none was compared.", "With spin–orbit coupling a gap in r²SCAN is usually too narrow, so it needn't be nearer the real one than the gap without."], "values": {"formation_energy_eV_per_atom": -1.366, "energy_above_hull_meV_per_atom": 59, "cohesive_energy_eV_per_atom": 4.0, "band_gap_eV": 2.72, "gap_is_direct": false, "least_direct_gap_eV": 2.77, "density_g_per_cm3": 8.41, "volume_Å3_per_atom": 16.55, "magnetic_order": "none", "formation_energy_with_spin_orbit_eV_per_atom": -1.234, "band_gap_with_spin_orbit_eV": 2.49, "least_direct_gap_with_spin_orbit_eV": 2.49, "dimensions_of_bonding": 3, "is_polar": false, "nearest_neighbours_Å": {"Bi–O": 2.14, "In–O": 2.18}, "neighbours": {"Bi": "6 O (4 at 2.14 to 2.42 and 2 at 2.72 to 2.86 Å)", "In1": "6 O at 2.18 Å [InO₆ octahedron, angles 84 to 96°]", "In2": "6 O at 2.19 Å [InO₆ octahedron, angles 85 to 95°]", "O1": "1 In at 2.18 Å and 3 Bi (1 at 2.19, 1 at 2.42 and 1 at 2.72 Å)", "O2": "3 Bi (1 at 2.14, 1 at 2.37 and 1 at 2.86 Å) and 1 In at 2.19 Å"}, "shortest_distances_of_other_pairs_Å": {"Bi–In": 3.27, "Bi–Bi": 3.51}, "lowest_mixture_of_other_formulas": [{"formula": "Bi2O3", "space_group": "P2_1/c", "share_of_atoms": 0.75, "formation_energy_eV_per_atom": -1.284, "structure_is_from": "the Materials Project"}, {"formula": "In2O3", "space_group": "Ia-3", "share_of_atoms": 0.25, "formation_energy_eV_per_atom": -1.851, "structure_is_from": "the Materials Project"}], "energy_above_that_mixture_meV_per_atom": 59}, "structure": {"cell": {"a": 10.327, "c": 10.749}, "sites": [["Bi", "18f", 0.05, 0.2571, 0.2031], ["In", "3a", 0, 0, 0], ["In", "3b", 0, 0, 0.5], ["O", "18f", 0.0202, 0.1725, 0.8715], ["O", "18f", 0.0562, 0.2017, 0.3936]], "relaxed_in": "r²SCAN", "before_relaxation": {"source": "a calculated one from the Alexandria database", "space_group": "R-3", "cell": {"a": 10.239, "c": 11.098}, "sites": [["Bi", "18f", 0.0469, 0.261, 0.204], ["In", "3a", 0, 0, 0], ["In", "3b", 0, 0, 0.5], ["O", "18f", 0.0219, 0.1771, 0.8741], ["O", "18f", 0.0451, 0.2046, 0.3976]]}}, "notes_on_the_results": {"notes": ["Through its 6 O, Bi shares edges with 4 Bi and 2 In, and corners with 4 Bi (Bi–O–Bi 109 to 133°) and 2 In. Through its 6 O, each In shares edges with 6 Bi, and corners with 6 Bi.", "The relaxed crystal is itself among the listed phases, one from Alexandria.", "No moments survive from a start with parallel spins.", "The band gap is indirect, from a point near k = (0.05, 0.64, 0.28) to a point near k = (0, 0, 1.2). At their nearest, the two edges' k-points lie 0.24 Å⁻¹ apart. The least direct gap lies at a point near k = (0, 1, 0.3). Here k is in the reciprocal axes of the conventional cell.", "Without spin–orbit coupling, a wide gap in r²SCAN of an oxide of Bi is typically within about 10% of the measured edge of absorption."]}, "run_times": {"relaxation_and_ground_state": ["The learned potential PET-MAD, first guess at the structure, which DFT may not use (20 atoms): 15 s on 4 vCPUs (AMD EPYC).", "r²SCAN single point, 3 runs (20 atoms): from 13 s (54 k-points, spin-polarised) to 15 s (128 k-points) on 4 vCPUs, summing to 41 s.", "r²SCAN relaxation (20 atoms, 54 k-points, 7 steps): 20 s on 4 vCPUs (AMD EPYC).", "r²SCAN single point with band energies, 3 runs (20 atoms, 54 k-points): from 11 s (bands at 22 k-points) to 51 s (bands at 26 k-points) on 4 vCPUs (AMD EPYC), summing to 82 s.", "r²SCAN single point with band energies (20 atoms, 54 k-points, bands at 7 k-points): 4 s on 16 vCPUs (AMD EPYC).", "r²SCAN+SOC single point with band energies, 2 runs (20 atoms, 3×3×3 k-mesh): 10 s (bands at 13 k-points) and 20 s (with a search for the band edges over many further k-points) on 16 vCPUs.", "Together these used 20 vCPU-minutes."]}}